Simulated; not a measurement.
{"formula": "Ba2CuAgAu6", "space_group": "C2/m", "property": "Mössbauer parameters", "of": {"nucleus": "197Au"}, "method": {"name": "r²SCAN", "program": "dft", "known_error": "Those of linear gold(I) were 11 to 38% too small, and those of square-planar gold(III) up to 1.9 mm/s off, most of all where the measured one is near zero."}, "notes": ["Spin–orbit coupling is left out, which can move the gradients at and beside Au. In our tests it moved some heavy elements' by next to nothing, and Bi's in Bi₂Se₃ by over half.", "The line was fitted to shifts from −1.47 to +2.45 mm/s, so one outside that range may be further off."], "structure": {"cell": {"a": 12.82, "b": 5.603, "c": 9.073, "beta": 131.24}, "sites": [["Ba", "4i", 0.2429, 0, 0.6961], ["Cu", "2a", 0, 0, 0], ["Ag", "2d", 0, 0.5, 0.5], ["Au", "4i", 0.2474, 0, 0.1082], ["Au", "8j", 0.0142, 0.2492, 0.7751]], "relaxed_in": "r²SCAN", "starting_structure": "a calculated one from the Alexandria database"}, "values": {"sites": {"Au1": {"isomer_shift_mm_per_s": null, "quadrupole_splitting_mm_per_s": -3.03, "Vzz_1e21_V_per_m2": -28.5, "asymmetry": 0.12, "Vzz_axis": "at 27° to its shortest bond (to Cu)"}, "Au2": {"isomer_shift_mm_per_s": null, "quadrupole_splitting_mm_per_s": -3.22, "Vzz_1e21_V_per_m2": -29.9, "asymmetry": 0.32, "Vzz_axis": "at 33° to its shortest bond (to Cu)"}}}, "ground_state": {"method": "r²SCAN", "program": "dft", "energy_above_hull_meV_per_atom": 73, "magnetic_order": "none"}, "notes_on_the_results": {"notes": ["The parameters are for atoms at rest. Velocities are for the γ ray of 77.3 keV. The splitting has the sign of eQVzz, for the ground level's tabulated quadrupole moment Q of +547 mb (Stone, IAEA, INDC(NDS)-0833, 2021). A site's number counts its element's sites in the structure's order.", "At Au1 the isomer shift comes out as +4.36 mm/s.", "At Au2 the isomer shift comes out as +3.53 mm/s.", "By Löwdin's projections in the DFT code, Au1's d orbitals hold 9.75 electrons, and dxy + dx²−y² − (dxz + dyz)/2 − dz² is +0.03, with z along the axis of Vzz; Au2's d orbitals hold 9.73 electrons, and dxy + dx²−y² − (dxz + dyz)/2 − dz² is +0.04, with z along the axis of Vzz. These counts move charge from anions to cations, so they compare only between sites with like neighbours, and to about 0.03 electron. A positive imbalance makes Vzz more positive, but uneven p orbitals, which aren't counted, often outweigh it.", "The isomer shift is against a source in Pt, from the density at the nucleus by a straight line that is fitted to the measured shifts of 12 sites. It misses those by nearly a fifth of their range, so the shift isn't given as a value."]}, "run_times": {"this_property": ["r²SCAN single point with electric field gradients (10 atoms, 1,620 k-points): 81 s on 16 vCPUs (Intel Xeon).", "r²SCAN single point with electric field gradients on a coarser k-mesh as a check (10 atoms, 864 k-points): 2.0 min on 16 vCPUs (Intel Xeon).", "r²SCAN single point (10 atoms, 384 k-points): 20 s on 16 vCPUs (AMD EPYC).", "Together these used 58 vCPU-minutes."]}}